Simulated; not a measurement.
{"material": "amorphous SiO₂/largely crystalline HfO₂ with an oxide layer of 50% Ag and 50% Tl", "family": "dipole layers between amorphous silica and largely crystalline hafnia", "design": {"dopant": "Ag", "codopant": "Tl", "share": 50}, "added_cations_1e14_per_cm2": {"Ag": 3.63, "Tl": 3.63}, "method": "Learned potentials made this structure. NEP89 quenched the two films, and PET-MAD relaxed them, and then, with every mass set to 25 u, melted the middle of the stack at 5000 K, held it at 3200 K for 4.5 ps, cooled it to 1400 K in 9 ps and then to 100 K, and relaxed it. r²SCAN at 500 eV (PAW, Γ point, dipole correction) then relaxed it for up to 12 steps, towards 0.12 eV/Å. Atoms tagged 0 stayed where the potentials put them, and those tagged 2 moved as one body. The undoped stacks' and crystalline oxides' values were calculated beforehand in the DFT code, with the same PAW files. A threshold shift is the vacuum step of a blank, which is the same stack with a layer of HfO₂, less this stack's.", "check_against_measurements": "This method missed its check: for six elements, differences between mean shifts were 0.32 V off, where 0.25 was allowed and predicting no change gives 0.44. That supports a large change's direction, and not its size. The other quantities are unchecked. No measured shift was compared for Ag. No measured shift was compared for Tl.", "limits": "There is no silicon channel, gate metal or fixed charge, and the layer was put at the interface by hand. The potentials have no explicit long-range electrostatics. PET-MAD's energies favour large dipoles more than r²SCAN's do, so it probably exaggerates differences between layers. The slab's free faces can set its gap. The melt's height is fixed by an assumed volume for each oxide, which the added thickness mostly repeats.", "note": "This is one small glass. Its step scatters from glass to glass by 0.6 to 1.2 V, depending on the layer, so only the mean of many is a prediction. A state's shares are as the DFT code divides it among the atoms, and another division would give other shares.", "zero_of_the_shifts": "The blank only adds HfO₂ to HfO₂, which should shift nothing, yet its vacuum step lies 0.26 ± 0.05 V from that of the stack with no layer, for an unknown cause. So the zero of these shifts is unsure by about that much, and those from the blank were mostly more negative than the measured ones.", "threshold_shift_of_all_cells_V": {"mean": -0.949, "standard_error": 0.081, "cells": 123, "mean_from_the_stack_with_no_layer": -0.672}, "r2SCAN": {"vacuum_step_hafnia_less_silica_eV": -1.689, "slab_gap_eV": 2.85, "highest_filled_state_shares": {"O": 0.49, "Si": 0.03, "Hf": 0.0, "Tl": 0.2, "Ag": 0.28}, "lowest_empty_state_shares": {"O": 0.42, "Si": 0.0, "Hf": 0.58, "Tl": 0.0, "Ag": 0.0}, "threshold_shift_V": -0.135, "largest_force_left_eV_per_angstrom": 0.081, "dopants": {"Ag": {"effective_coordination_number": 3.1, "oxygen_bond_angstrom": 2.333, "share_of_its_oxygens_on_Si": 0.81, "share_of_its_oxygens_on_Hf": 0.25}, "Tl": {"effective_coordination_number": 3.09, "oxygen_bond_angstrom": 2.63, "share_of_its_oxygens_on_Si": 0.64, "share_of_its_oxygens_on_Hf": 0.45}}, "Si_O_Si_bridges": 44, "oxygens_on_one_Si": 8, "O_O_bonds": 0}, "structure_from_the_learned_potentials": {"cell_angstrom": [10.5, 10.5, 29.0], "elements": "O Si O O O O O O Si Si O O O Si O O O Si O O Si O O O Si Si O Si Si Si Si O O O O O O Si Si O Si O Si O O O O O Si Si O O O Si O O O Si O O Si O Si O O Si Si O O O O O Hf O O O Hf O O O O O O O O O Hf O Hf O O O O O O O Hf O O O O O Hf O Hf O O O Hf O Hf Hf Hf O O O Hf O Hf Hf O O O Hf Hf O Hf O Hf O O Hf O O O Hf O Hf Hf Hf O Hf O O O Tl O Ag Ag Tl O Tl Ag Tl O Ag", "tags": "110000110001111101010001101100011000100010010101110001001001010101101000212111222211222212122122111221111212222212121111211221222122111112122111111111111111", "positions_angstrom": [[9.425, 4.143, 12.41], [0.709, 1.275, 9.406], [7.84, 9.416, 5.79], [8.157, 5.403, 7.579], [1.144, 0.239, 6.037], [3.814, 4.537, 5.777], [7.482, 8.864, 10.226], [6.962, 0.921, 9.715], [5.002, 1.686, 6.312], [2.759, 5.348, 6.74], [5.724, 2.92, 5.566], [5.449, 1.324, 12.289], [5.026, 9.88, 10.412], [4.961, 10.275, 12.005], [7.244, 5.445, 11.699], [3.376, 10.212, 12.355], [7.448, 3.324, 9.088], [8.855, 5.343, 11.53], [1.737, 1.59, 8.159], [1.294, 9.753, 15.18], [8.158, 5.497, 5.952], [0.932, 2.723, 5.839], [3.029, 6.828, 6.158], [9.193, 5.069, 9.94], [0.231, 7.822, 11.596], [9.995, 9.21, 8.842], [10.132, 8.636, 10.326], [2.285, 0.834, 11.873], [6.322, 9.556, 6.356], [4.019, 7.942, 6.774], [8.679, 4.283, 8.63], [5.129, 5.729, 10.192], [9.578, 6.722, 11.97], [1.177, 5.092, 6.639], [6.14, 9.698, 7.974], [0.122, 8.522, 5.794], [1.152, 0.852, 13.015], [4.744, 5.787, 8.636], [5.435, 4.437, 6.021], [9.903, 0.354, 8.892], [5.65, 5.503, 11.738], [5.652, 0.36, 5.696], [0.051, 3.935, 6.417], [5.017, 4.096, 12.337], [9.838, 3.474, 7.811], [5.113, 2.814, 10.157], [8.956, 8.503, 7.83], [1.697, 0.382, 10.431], [0.435, 10.132, 13.857], [6.255, 2.25, 9.167], [4.578, 7.365, 8.211], [5.369, 8.294, 5.942], [9.338, 4.465, 5.463], [5.568, 7.874, 13.81], [8.583, 6.984, 5.552], [2.973, 9.179, 6.684], [0.208, 2.498, 10.271], [1.333, 9.26, 6.641], [5.412, 1.902, 7.858], [3.092, 2.264, 11.809], [9.041, 8.372, 6.208], [5.812, 9.256, 12.909], [1.845, 1.586, 6.539], [1.68, 3.72, 14.932], [5.596, 4.886, 7.583], [4.678, 2.641, 11.694], [6.483, 9.852, 9.557], [3.397, 1.702, 6.13], [0.213, 8.847, 12.889], [3.217, 5.222, 8.323], [0.969, 8.95, 8.197], [6.674, 5.241, 5.322], [6.312, 7.724, 23.251], [8.29, 2.543, 20.078], [10.268, 5.985, 23.625], [6.966, 10.335, 15.818], [7.569, 8.548, 16.196], [5.779, 2.734, 19.131], [2.21, 9.481, 23.672], [5.015, 9.472, 23.621], [2.529, 4.226, 21.848], [10.31, 4.237, 21.661], [2.218, 0.667, 18.109], [3.047, 2.317, 20.059], [2.211, 5.975, 23.666], [7.785, 0.727, 21.86], [6.311, 0.724, 23.248], [7.457, 9.477, 23.678], [1.778, 4.026, 19.374], [10.316, 0.728, 21.664], [5.399, 0.221, 18.652], [10.261, 2.488, 23.615], [2.535, 0.726, 21.857], [3.044, 3.628, 17.906], [5.066, 7.718, 21.663], [7.788, 7.731, 21.867], [8.681, 0.882, 15.943], [0.134, 1.376, 16.744], [0.434, 2.403, 19.61], [5.058, 4.223, 21.655], [2.205, 2.48, 23.667], [6.997, 7.567, 14.544], [4.164, 1.737, 18.308], [8.569, 2.851, 16.028], [9.342, 2.873, 18.169], [10.318, 7.742, 21.672], [2.0, 5.982, 19.855], [7.782, 4.232, 21.855], [3.649, 5.975, 22.138], [7.452, 2.477, 23.666], [8.9, 5.981, 22.151], [1.061, 4.229, 23.245], [1.529, 7.968, 19.709], [5.064, 0.72, 21.66], [3.727, 1.746, 16.327], [5.014, 5.968, 23.617], [6.973, 7.476, 19.772], [9.462, 0.227, 14.19], [0.805, 9.804, 17.174], [1.838, 2.697, 16.471], [5.01, 2.476, 23.614], [1.676, 8.088, 17.75], [5.73, 5.921, 19.645], [1.067, 7.731, 23.255], [1.062, 0.73, 23.249], [0.539, 3.993, 17.728], [3.651, 9.476, 22.143], [7.457, 5.974, 23.676], [8.895, 2.481, 22.141], [4.412, 8.168, 14.874], [10.267, 9.489, 23.636], [3.645, 2.477, 22.137], [0.301, 9.662, 19.298], [8.333, 6.073, 20.114], [7.703, 9.451, 20.096], [6.872, 4.312, 19.791], [7.959, 4.31, 18.145], [6.307, 4.225, 23.243], [7.051, 0.786, 19.556], [8.904, 9.481, 22.155], [2.536, 7.729, 21.86], [1.46, 0.708, 19.976], [6.992, 7.733, 17.832], [2.788, 9.436, 20.163], [1.666, 7.216, 11.334], [8.939, 1.879, 11.744], [5.176, 6.68, 12.737], [10.053, 3.763, 14.489], [4.132, 10.24, 15.571], [2.32, 6.782, 15.22], [8.286, 1.05, 18.012], [6.646, 4.394, 16.039], [8.227, 9.617, 12.176], [1.53, 4.55, 11.259], [9.392, 9.308, 16.584], [3.026, 8.422, 10.116]]}, "structure_after_r2SCAN": {"cell_angstrom": [10.5, 10.5, 29.0], "elements": "O Si O O O O O O Si Si O O O Si O O O Si O O Si O O O Si Si O Si Si Si Si O O O O O O Si Si O Si O Si O O O O O Si Si O O O Si O O O Si O O Si O Si O O Si Si O O O O O Hf O O O Hf O O O O O O O O O Hf O Hf O O O O O O O Hf O O O O O Hf O Hf O O O Hf O Hf Hf Hf O O O Hf O Hf Hf O O O Hf Hf O Hf O Hf O O Hf O O O Hf O Hf Hf Hf O Hf O O O Tl O Ag Ag Tl O Tl Ag Tl O Ag", "tags": "110000110001111101010001101100011000100010010101110001001001010101101000212111222211222212122122111221111212222212121111211221222122111112122111111111111111", "positions_angstrom": [[9.414, 4.146, 12.4], [0.709, 1.274, 9.4], [7.84, 9.416, 5.79], [8.157, 5.403, 7.579], [1.144, 0.239, 6.037], [3.814, 4.537, 5.777], [7.416, 8.823, 10.252], [6.976, 0.89, 9.701], [5.002, 1.686, 6.312], [2.759, 5.348, 6.74], [5.724, 2.92, 5.566], [5.4, 1.202, 12.323], [4.979, 9.87, 10.37], [4.885, 10.172, 11.974], [7.184, 5.384, 11.741], [3.3, 10.104, 12.326], [7.448, 3.324, 9.088], [8.794, 5.328, 11.532], [1.737, 1.59, 8.159], [1.101, 9.643, 15.144], [8.158, 5.497, 5.952], [0.932, 2.723, 5.839], [3.029, 6.828, 6.158], [9.149, 5.074, 9.95], [0.181, 7.739, 11.532], [9.995, 9.21, 8.842], [10.083, 8.622, 10.316], [2.228, 0.749, 11.865], [6.322, 9.556, 6.356], [4.019, 7.942, 6.774], [8.679, 4.283, 8.63], [5.115, 5.642, 10.179], [9.476, 6.729, 11.969], [1.177, 5.092, 6.639], [6.14, 9.698, 7.974], [0.122, 8.522, 5.794], [1.085, 0.788, 13.009], [4.744, 5.787, 8.636], [5.435, 4.437, 6.021], [9.903, 0.354, 8.892], [5.59, 5.388, 11.72], [5.652, 0.36, 5.696], [0.051, 3.935, 6.417], [4.996, 3.976, 12.348], [9.838, 3.474, 7.811], [5.125, 2.723, 10.18], [8.956, 8.503, 7.83], [1.658, 0.332, 10.414], [0.33, 10.04, 13.776], [6.27, 2.225, 9.16], [4.578, 7.365, 8.211], [5.369, 8.294, 5.942], [9.338, 4.465, 5.463], [5.428, 7.716, 13.718], [8.583, 6.984, 5.552], [2.973, 9.179, 6.684], [0.226, 2.491, 10.286], [1.333, 9.26, 6.641], [5.412, 1.902, 7.858], [3.07, 2.158, 11.808], [9.041, 8.372, 6.208], [5.692, 9.094, 12.842], [1.845, 1.586, 6.539], [1.321, 3.62, 14.863], [5.596, 4.886, 7.583], [4.657, 2.526, 11.698], [6.456, 9.834, 9.556], [3.397, 1.702, 6.13], [0.301, 8.752, 12.817], [3.217, 5.222, 8.323], [0.969, 8.95, 8.197], [6.674, 5.241, 5.322], [5.536, 7.453, 23.172], [7.719, 2.282, 19.968], [9.492, 5.715, 23.545], [6.649, 10.08, 15.619], [7.244, 8.308, 16.083], [5.226, 2.422, 19.094], [1.434, 9.211, 23.592], [4.239, 9.202, 23.541], [1.753, 3.956, 21.768], [9.534, 3.967, 21.582], [1.727, 0.394, 18.064], [2.438, 2.04, 19.986], [1.435, 5.705, 23.586], [7.009, 0.457, 21.781], [5.535, 0.454, 23.168], [6.681, 9.207, 23.598], [1.26, 3.768, 19.289], [9.54, 0.458, 21.585], [4.91, -0.057, 18.468], [9.485, 2.218, 23.536], [1.759, 0.456, 21.777], [2.556, 3.389, 17.862], [4.29, 7.448, 21.583], [7.012, 7.461, 21.787], [8.34, 0.654, 15.768], [-0.293, 1.144, 16.652], [-0.14, 2.162, 19.529], [4.282, 3.953, 21.575], [1.429, 2.21, 23.587], [6.859, 7.319, 14.407], [3.616, 1.45, 18.245], [8.124, 2.611, 15.904], [8.818, 2.629, 18.075], [9.542, 7.472, 21.592], [1.53, 5.721, 19.81], [7.006, 3.962, 21.775], [2.873, 5.705, 22.058], [6.676, 2.207, 23.587], [8.124, 5.711, 22.071], [0.285, 3.959, 23.165], [1.022, 7.705, 19.568], [4.288, 0.449, 21.58], [3.253, 1.542, 16.267], [4.238, 5.698, 23.537], [6.411, 7.213, 19.617], [9.305, 0.052, 14.048], [0.438, 9.562, 17.054], [1.384, 2.532, 16.359], [4.234, 2.206, 23.534], [1.27, 7.835, 17.633], [5.172, 5.67, 19.472], [0.291, 7.461, 23.175], [0.286, 0.46, 23.17], [0.026, 3.757, 17.648], [2.875, 9.206, 22.064], [6.681, 5.704, 23.596], [8.119, 2.211, 22.062], [4.323, 7.996, 14.84], [9.491, 9.219, 23.556], [2.869, 2.207, 22.057], [-0.22, 9.37, 19.149], [7.722, 5.797, 20.018], [7.169, 9.197, 19.994], [6.284, 4.049, 19.663], [7.388, 4.021, 18.027], [5.531, 3.955, 23.163], [6.546, 0.527, 19.375], [8.127, 9.211, 22.076], [1.76, 7.458, 21.78], [0.826, 0.454, 19.874], [6.627, 7.473, 17.7], [2.227, 9.178, 20.065], [1.568, 7.053, 11.21], [8.892, 1.865, 11.68], [4.985, 6.546, 12.665], [9.619, 3.589, 14.54], [3.905, 10.08, 15.505], [2.143, 6.739, 14.902], [7.814, 0.802, 17.852], [6.201, 4.173, 15.846], [8.156, 9.54, 12.176], [1.461, 4.427, 11.661], [9.048, 9.084, 16.408], [2.961, 8.319, 10.102]]}, "run_times": ["melt and quench of 2 cells with the learned potential PET-MAD, 64 runs (156 atoms): 1,989 to 6,281 s each on 4 vCPUs (AMD EPYC, Intel Xeon).", "r²SCAN relaxation, 124 runs (156 atoms): 122 to 889 s each on 16 vCPUs (AMD EPYC, Intel Xeon).", "HSE06 single point, 4 runs (156 atoms): 450 to 810 s each on 16 vCPUs (AMD EPYC, Intel Xeon)."]}